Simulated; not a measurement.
{"formula": "PrLuSe3", "space_group": "Cmcm", "property": "relaxed structure and ground state", "method": {"name": "optB86b-vdW", "program": "VASP 6.6.1", "in_general": "The crystal is relaxed with density functional theory in VASP, a plane-wave PAW code, using optB86b-vdW, a nonlocal van der Waals functional, with spin. DFT starts from a learned potential's guess (PET-MAD or PET-OMat) where that lies near the starting structure, and from the starting structure too where the guess goes far. A few collinear magnetic orders are tried wherever a moment survives, and the relaxation keeps the starting symmetry unless such an order lowers it. All this is at 0 K, for perfectly ordered crystals, without zero-point energy, spin–orbit coupling or a Hubbard U. VASP gives the energies, forces and stresses, and our own optimiser moves the atoms and the cell, with the stress corrected for the finite cutoff.", "caveats": ["Holding 4f in the core can leave false steps in formation energy against La and Lu, which keep it in the valence. We haven't measured them in optB86b-vdW. A frozen 4f shell overstates the lanthanides' contraction. In our r²SCAN tests against measured cells, insulators' volumes were typically 2% too large with Pr or Nd and 1 to 2% too small with Dy to Tm, against 0.5% too large with Y, La or Lu.", "Our PAW files hold the 4f electrons of Pr in the core, as those of a trivalent ion, so its 4f moments and levels are left out unless a method treats that shell by name."]}, "notes": ["Pr is calculated as trivalent, with its 4f electrons held in the core, so their moment and levels are left out.", "Holding 4f in the core can leave false steps in formation energy against La and Lu, which keep it in the valence. We haven't measured them in optB86b-vdW. A frozen 4f shell overstates the lanthanides' contraction. In our r²SCAN tests against measured cells, insulators' volumes were typically 2% too large with Pr or Nd and 1 to 2% too small with Dy to Tm, against 0.5% too large with Y, La or Lu."], "structure": {"cell": {"a": 4.022, "b": 13.012, "c": 9.939}, "sites": [["Pr", "4c", 0, 0.252, 0.25], ["Lu", "4a", 0, 0, 0], ["Se", "4c", 0, 0.9166, 0.25], ["Se", "8f", 0, 0.3562, 0.5607]], "relaxed_in": "optB86b-vdW", "starting_structure": "a measured one from the Crystallography Open Database", "before_relaxation": {"space_group": "Cmcm", "cell": {"a": 4.005, "b": 12.996, "c": 9.865}, "sites": [["Pr", "4c", 0, 0.2518, 0.25], ["Lu", "4a", 0, 0, 0], ["Se", "4c", 0, 0.9135, 0.25], ["Se", "8f", 0, 0.3562, 0.5623]]}}, "values": {"volume_Å3_per_atom": 26.01, "density_g_per_cm3": 7.06, "formation_energy_eV_per_atom": -1.911, "band_gap_eV": 0.39, "least_direct_gap_eV": 0.85, "magnetic_order_without_4f_moments": "none"}, "measured": ["Measured at 193 K: a = 4.005 Å, b = 12.996 Å and c = 9.865 Å (Jin et al., Inorganic Chemistry, 2007; COD 4338939). The relaxed volume is 1.3% larger. In the measured cell, the relaxed fractional coordinates put every atom within 0.04 Å of its measured place."], "notes_on_the_results": {"notes": ["Relaxed PrLuSe₃: space group Cmcm, 10 atoms in the primitive cell, 26.01 Å³ per atom, 7.06 g/cm³", "Neighbours: Pr has 8 Se (2 at 2.94, 4 at 3.09 and 2 at 3.37 Å). Lu has 6 Se (2 at 2.71 and 4 at 2.81 Å) [LuSe₆ octahedron, angles 86 to 94°]. Se1 has 2 Lu at 2.71 Å and 2 Pr at 2.94 Å. Se2 has 2 Lu at 2.81 Å and 3 Pr (2 at 3.09 and 1 at 3.37 Å).", "Formation energy: −1.911 eV per atom, from double hcp Pr (space group P6_3/mmc), hcp Lu (space group P6_3/mmc) and trigonal Se (space group P3_121).", "Magnetism: no moments survive from a start with parallel spins. Pr's 4f moment is left out, since its 4f electrons are held in the core.", "Band gap (optB86b-vdW): 0.39 eV, indirect, from Γ to the zone-boundary point k = (0, 1, 0). The least direct gap is 0.85 eV, at a point near k = (0, 0.67, 0). Here k is in the reciprocal axes of the conventional cell."]}, "run_times": {"this_calculation": ["VASP, optB86b-vdW single point, 2 runs (10 atoms): 52 s (24 k-points, spin-polarised, light settings) and 70 s (96 k-points) on 16 vCPUs.", "The learned potential PET-OMat, finite-difference Hessian to precondition DFT's relaxation (10 atoms): 6 s on 4 vCPUs (AMD EPYC).", "VASP, optB86b-vdW relaxation (10 atoms, 48 k-points, 3 steps): 2.2 min on 16 vCPUs (Intel Xeon).", "VASP, optB86b-vdW single point with band energies (10 atoms, 96 k-points, bands at 114 k-points): 2.2 min on 16 vCPUs (AMD EPYC).", "Together these used 1.7 vCPU-hours."]}}